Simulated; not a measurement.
{"formula": "CdGeAs2", "space_group": "I-42d", "property": "point defect", "of": {"defect": "O on As's site"}, "method": {"name": "HSE06 supercell at one k-point, with the atoms held where r²SCAN+rVV10 left them after a search in PBEsol, and corrected for its size", "program": "VASP 6.6.1, with our DFT code for the band gap and the permittivities, our DFT code for the step to the valence-band top, and pydefect 0.10.1 for the correction", "known_error": "Twenty donors' levels were 0.13 eV from measured ones on average, but the eight deeper than 0.1 eV were 0.3 off and the worst 1.2. Any check of this hybrid's levels against measurement, here or in the notes, used r²SCAN's step from the supercell's highest filled level to the valence-band top. None was repeated with the hybrid's own step, which is used here. That step is calculated in our DFT code, and is taken to be the same in VASP."}, "notes": ["Charges from +1 to −1 were calculated, in a supercell of 48 atoms whose images lie 11.0 Å apart. There, at one mean-value k-point, away from Γ, VASP relaxed nine defect structures with PBEsol, and then, with r²SCAN+rVV10, the best at each charge that the defect held. A relaxation stops, often at its first step in the second functional, once it is predicted to gain under 4 meV more in the first or 8 meV in the second, and that gain is counted. One that runs out of steps may have up to 50 meV left. The size correction (after Kumagai and Oba) uses a static permittivity of 15.2 to 15.7 by axis, from our DFT code's perturbation theory with r²SCAN. That functional gives this crystal a direct gap of only 0.18 eV, so the permittivity is a rough one, from a coarse k-mesh that avoids the points of high symmetry.", "Only the nearest neighbours are listed, so longer bonds may be left out."], "caution": "Some of these results are doubtful; see the notes after them.", "structure": {"cell": {"a": 5.957, "c": 11.236}, "sites": [["Cd", "4a", 0, 0, 0], ["Ge", "4b", 0, 0, 0.5], ["As", "8d", 0.2784, 0.25, 0.125]], "relaxed_in": "r²SCAN+rVV10", "starting_structure": "a calculated one from the Materials Project"}, "values": {"host_band_gap_eV": 0.52, "stable_charges": [1, -1], "further_charges_may_be_stable": true, "transition_levels": [{"charges": "+1/-1", "above_valence_band_eV": 0.46, "below_conduction_band_eV": 0.06}]}, "ground_state": {"method": "r²SCAN+rVV10", "program": "our DFT code", "energy_above_hull_meV_per_atom": 0, "magnetic_order": "none"}, "notes_on_the_results": {"notes": ["VASP then ran HSE06 on three of the defect's structures and on the perfect cell, with the atoms held. Those are the states that were stable in r²SCAN or might become so, and the hybrid hasn't tested any other charge. The valence-band top is the perfect cell's highest level, moved by HSE06's own step from its k-point to the true top, and the gap of 0.5 eV is HSE06's by our DFT code. The step from the perfect cell's highest filled level to the valence-band top is 0.47 eV, by two HSE06 runs in our DFT code on r²SCAN+rVV10's structures: the perfect supercell at its one k-point, and the crystal's own cell on a k-mesh. Having only one k-point shifts that level, usually downwards through the exact exchange, and counting the step from it cancels that error.", "As the Fermi level rises through the gap, the defect's charge goes from +1 to −1. (+1/−1) lies 0.46 eV above the valence-band top and 0.06 eV below the conduction-band bottom. It takes more than one electron at once, but there the charge 0 lies 0.06 eV higher by a hydrogen-like estimate, so near that a negative U isn't shown.", "Counting from the valence-band top, the study from r²SCAN+rVV10's energies, in the same gap, has (+1/0) at 0.26 eV; (0/−1) at 0.34 eV.", "At a charge of +1, it has 2 Ge at 1.89 Å, where As had 2 Ge at 2.44 Å and 2 Cd at 2.63 Å (of which 2 Cd are now 3.26 Å away), and lies 0.6 Å off the site. At a charge of −1, it has 1 Ge at 1.81 Å and 2 Cd at 2.27 Å, where As had 2 Ge at 2.44 Å and 2 Cd at 2.63 Å (of which 1 Ge is now 2.90 Å away), and lies 0.8 Å off the site.", "A charge of 0 came out stable in r²SCAN, and here its energy is only an estimate, so the level that skips it may be false.", "The level (+1/−1) lies so near the conduction-band bottom that the charge −1 may not be stable.", "The remaining notes are on the crystal's structure and ground state.", "In r²SCAN+rVV10, a gap as narrow as this crystal's is often half the real one, or less."]}, "run_times": {"this_property": ["Our DFT code, r²SCAN single point, 2 runs (8 atoms): 5 s (75 k-points) and 8 s (200 k-points) on 4 vCPUs (AMD EPYC).", "Our DFT code, r²SCAN single point with band energies, 4 runs (8 atoms): from 6 s (147 k-points, bands at 3 k-points) to 13 s (5×5×5 k-mesh, bands at 4 k-points) on 4 vCPUs (AMD EPYC), summing to 39 s.", "Our DFT code, HSE06 single point (8 atoms, 75 k-points): 23 s on 16 vCPUs (AMD EPYC).", "Our DFT code, HSE06 single point with band energies (8 atoms, 75 k-points, bands at 3 k-points): 57 s on 16 vCPUs (AMD EPYC).", "Our DFT code, r²SCAN DFPT permittivity and Born charges with their ground state (8 atoms, 75 k-points): 13 min on 4 vCPUs (AMD EPYC).", "Our DFT code, r²SCAN DFPT Γ-point phonons with their ground state (8 atoms, 75 k-points): 9.9 min on 16 vCPUs (AMD EPYC).", "pydefect, finite-size charge corrections, 10 runs: 2 to 3 s each on 4 vCPUs, summing to 23 s.", "Our DFT code, HSE06 single point of the perfect supercell for the step to the valence-band top (48 atoms, 1 k-point): 16 s on 16 vCPUs (Intel Xeon).", "Our DFT code, HSE06 single point with band edges for the step to the valence-band top (8 atoms, 125 k-points): 9 s on 16 vCPUs (Intel Xeon).", "Its runs, timed or not, include those on the perfect crystal, and the semilocal search for the defect's structures."]}}